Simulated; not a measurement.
{"material": "CrB on Ge(110)", "family": "metallic compounds on silicon and germanium", "design": {"semiconductor": "Ge", "face": "(110)", "contact": "CrB"}, "name": "CrB on Ge(110)", "semiconductor": "Ge", "semiconductor_face": "(110)", "contact": "CrB", "contact_structure": "relaxed from COD 9008948", "contact_space_group": "Cmcm", "spin": "none, so any magnetic order is left out", "terminating_element": null, "segregated_element": null, "method": "Periodic cells of alternating semiconductor and contact, each with two interfaces and its own orientation of the contact, which takes the strain. The learned potential PET-MAD chose each cell's endings and arrangement. Our DFT code then relaxed all but the semiconductor's middle in r²SCAN (PAW, 480 eV). A barrier joins r²SCAN's Fermi level to the bulk's HSE06 band edges through the electrostatic potential in that middle, with spin–orbit coupling in the valence edge. It and the interface energy are means of the cell's two interfaces. The interface energy is against the bulk semiconductor and the strained contact, whose strain energy is the learned potential's, at the chemical potentials given, which are in the middle of any range that is left free, and against the pure element for any added atoms. That with no reservoir has each cell at the potentials that favour it least, of those that the two crystals allow. A relaxation has settled once its forces are under 0.12 eV/Å and the next step promises under 0.03 eV, or once they are under 0.35 eV/Å and two steps have gained under 0.03 eV.", "check_against_measurements": {"summary": "This method failed its comparison with measurements on such contacts. Against published barriers of 12 compound contacts on Si and Ge, half of them sputtered nitrides and most with one reading, it was 0.30 eV off (root mean square). The difference between two contacts was 0.36 eV off, which is worse than the 0.26 eV of predicting none, and had the right sign in only 7 of 18 pairs that differ by 0.2 eV or more. Three of the nitrides, including the worst miss, had an amorphous layer at the interface, which the calculation lacks, but it fails without them too. SiGe and interface energies are unchecked. So these values are this method's, and aren't known to be a real contact's.", "properties": {}}, "known_limit": "In the comparison with measurements, six of the seven contacts on Ge whose electron barriers were calculated under 0.35 eV measure 0.49 to 0.60 eV. So a low calculated electron barrier on Ge, or a high one for holes, is probably not a real contact's.", "notes": ["every interface is clean and at 0 K; the search lets the outer 3 to 4 Å of each crystal mix, which for a reactive metal can take up most or all of the contact, as that may be only 11 Å thick", "the search is short and can miss the lowest arrangement, and the barriers have no image lowering or band bending", "the k-mesh is shifted to leave out the zone's centre, so states at a band's very edge aren't sampled; a negative barrier means that the Fermi level lies in the band, and its size is rough", "VASP supplied the band edges' small steps from the k-mesh to the true extrema, and the spin–orbit shift"], "caution": "Some of these results are doubtful; see the notes after them.", "electron_barrier_eV": 0.35, "hole_barrier_eV": 0.3, "hse06_band_gap_eV": 0.65, "interface_energy_J_per_m2": 1.91, "interface_energy_with_no_reservoir_J_per_m2": 1.91, "values_are": "means over the cells", "cells_without_a_result": 0, "barrier_standard_error_eV": 0.1, "barrier_standard_error_is": "from the 0.14 eV by which such a contact's cells usually scatter", "chemical_potentials_against_the_elements_eV": {"Ge": 0.0, "Cr": -0.54, "B": -0.54}, "cells": [{"contact_face": "(010)", "contact_strains_percent": [3.6, -2.2], "area_angstrom2": 68.3, "formula": "B64Cr64Ge82", "electron_barrier_eV": 0.27, "hole_barrier_eV": 0.38, "interface_energy_J_per_m2": 1.79, "k_mesh": [6, 2, 1], "largest_force_eV_per_angstrom": 0.053, "relaxation_settled": true, "thickest_mixed_layer_angstrom": 0.0, "contact_atoms": 128, "contact_atoms_over_3.6_angstrom_from_the_semiconductors": 80, "structure_from_the_learned_potential": {"lattice_angstrom": [[0.0, 5.676, 0.0], [-12.04, 0.0, 0.0], [3.503, 1.413, 42.041]], "species": ["Cr", "Cr", "Cr", "Cr", "Cr", "Cr", "Cr", "Cr", "B", "B", "B", "B", "B", "B", "B", "B", "B", "B", "B", "B", "B", "B", "B", "B", "Cr", "Cr", "Cr", "Cr", "Cr", "Cr", "Cr", "Cr", "Ge", "Ge", "Ge", "Ge", "Ge", "Ge", "Ge", "Ge", "Ge", "Ge", "Ge", "Ge", "Ge", "Ge", "Ge", "Ge", "Ge", "Ge", "Ge", "Ge", "Ge", "Ge", "Ge", "Ge", "Ge", "Ge", "Ge", "Ge", "Ge", "Ge", "Ge", "Ge", "Ge", "Ge", "Ge", "Ge", "Ge", "Ge", "Ge", "Ge", "Ge", "Ge", "Ge", "Ge", "Ge", "Ge", "Ge", "Ge", "Ge", "Ge", "Ge", "Ge", "Ge", "Ge", "Ge", "Ge", "Ge", "Ge", "Ge", "Ge", "Ge", "Ge", "Ge", "Ge", "Ge", "Ge", "Ge", "Ge", "Ge", "Ge", "Ge", "Ge", "Ge", "Ge", "Ge", "Ge", "Ge", "Ge", "Ge", "Ge", "Ge", "Ge", "Cr", "Cr", "Cr", "Cr", "Cr", "Cr", "Cr", "Cr", "B", "B", "B", "B", "B", "B", "B", "B", "B", "B", "B", "B", "B", "B", "B", "B", "Cr", "Cr", "Cr", "Cr", "Cr", "Cr", "Cr", "Cr", "Cr", "Cr", "Cr", "Cr", "Cr", "Cr", "Cr", "Cr", "B", "B", "B", "B", "B", "B", "B", "B", "B", "B", "B", "B", "B", "B", "B", "B", "Cr", "Cr", "Cr", "Cr", "Cr", "Cr", "Cr", "Cr", "Cr", "Cr", "Cr", "Cr", "Cr", "Cr", "Cr", "Cr", "B", "B", "B", "B", "B", "B", "B", "B", "B", "B", "B", "B", "B", "B", "B", "B", "Cr", "Cr", "Cr", "Cr", "Cr", "Cr", "Cr", "Cr"], "cartesian_positions_angstrom": [[-11.522, 2.126, -16.327], [-2.496, 4.971, -16.327], [-5.502, 4.971, -16.328], [-8.516, 2.126, -16.327], [-11.519, 4.963, -16.318], [-5.5, 2.134, -16.319], [-8.518, 4.962, -16.318], [-2.498, 2.134, -16.318], [-0.99, 3.548, -15.723], [-7.01, 3.548, -15.723], [-7.011, 0.709, -15.722], [-0.99, 0.71, -15.721], [-10.02, 3.545, -15.711], [-4.0, 3.55, -15.712], [-10.02, 0.698, -15.709], [-4.0, 0.721, -15.711], [-10.02, 2.119, -14.744], [-4.0, 4.976, -14.745], [-0.986, 4.969, -14.743], [-7.006, 2.126, -14.744], [-7.015, 4.968, -14.743], [-0.995, 2.126, -14.743], [-10.021, 4.958, -14.699], [-4.001, 2.137, -14.7], [-5.514, 0.708, -14.07], [-11.533, 0.711, -14.068], [-2.488, 0.709, -14.069], [-8.507, 0.71, -14.068], [-11.54, 3.53, -14.064], [-8.5, 3.53, -14.062], [-5.518, 3.564, -14.063], [-2.481, 3.563, -14.062], [-3.998, 4.959, -12.446], [-10.017, 2.139, -12.444], [-0.893, 4.944, -12.429], [-6.911, 2.147, -12.431], [-7.1, 4.948, -12.429], [-1.081, 2.146, -12.429], [-3.994, 2.171, -12.389], [-10.014, 4.921, -12.384], [-4.01, 0.136, -10.07], [-10.029, 1.283, -10.07], [-7.943, 5.574, -10.025], [-1.925, 1.523, -10.026], [-0.078, 5.579, -10.022], [-6.097, 1.52, -10.023], [-10.033, 2.779, -8.073], [-4.013, 4.316, -8.073], [-6.006, 2.884, -8.003], [-2.02, 2.884, -8.004], [-12.025, 4.212, -8.005], [-8.041, 4.212, -8.005], [-2.007, 1.419, -6.02], [-10.033, 1.419, -6.02], [-6.02, 1.419, -6.02], [0.0, 0.0, -6.02], [-8.027, 0.0, -6.02], [-4.013, 0.0, -6.02], [0.0, 4.257, -4.013], [-8.027, 4.257, -4.013], [-4.013, 4.257, -4.013], [-10.033, 2.838, -4.013], [-6.02, 2.838, -4.013], [-2.007, 2.838, -4.013], [-10.033, 1.419, -2.007], [-6.02, 1.419, -2.007], [-2.007, 1.419, -2.007], [-8.027, 0.0, -2.007], [-4.013, 0.0, -2.007], [0.0, 0.0, -2.007], [-8.027, 4.257, 0.0], [-4.013, 4.257, 0.0], [0.0, 4.257, 0.0], [-6.02, 2.838, 0.0], [-2.007, 2.838, 0.0], [-10.033, 2.838, 0.0], [-6.02, 1.419, 2.007], [-2.007, 1.419, 2.007], [-10.033, 1.419, 2.007], [-4.013, 0.0, 2.007], [0.0, 0.0, 2.007], [-8.027, 0.0, 2.007], [-4.013, 4.257, 4.013], [0.0, 4.257, 4.013], [-8.027, 4.257, 4.013], [-2.007, 2.838, 4.013], [-10.033, 2.838, 4.013], [-6.02, 2.838, 4.013], [-2.007, 1.419, 6.02], [-10.033, 1.419, 6.02], [-6.02, 1.419, 6.02], [0.0, 0.0, 6.02], [-8.027, 0.0, 6.02], [-4.013, 0.0, 6.02], [-4.003, 4.21, 8.005], [-0.018, 4.211, 8.005], [-6.037, 2.88, 8.004], [-10.024, 2.882, 8.004], [-8.03, 4.31, 8.071], [-2.01, 2.779, 8.073], [-4.097, 5.577, 10.026], [-11.966, 5.573, 10.027], [-10.112, 1.509, 10.021], [-5.948, 1.517, 10.026], [-8.028, 0.129, 10.067], [-2.01, 1.281, 10.067], [-1.999, 4.906, 12.375], [-8.017, 2.177, 12.376], [-11.124, 4.943, 12.425], [-5.099, 2.142, 12.425], [-10.932, 2.144, 12.425], [-4.912, 4.937, 12.427], [-8.02, 4.958, 12.443], [-1.996, 2.129, 12.442], [-6.503, 3.561, 14.06], [-0.483, 3.528, 14.062], [-9.54, 3.561, 14.062], [-3.52, 3.528, 14.063], [-0.49, 0.709, 14.064], [-6.51, 0.705, 14.066], [-3.514, 0.709, 14.065], [-9.535, 0.705, 14.066], [-8.023, 2.133, 14.695], [-2.003, 4.955, 14.696], [-11.038, 4.965, 14.741], [-11.028, 2.123, 14.741], [-5.018, 2.123, 14.741], [-5.008, 4.965, 14.741], [-8.023, 4.972, 14.744], [-2.003, 2.116, 14.744], [-2.003, 0.695, 15.707], [-8.023, 0.718, 15.707], [-8.023, 3.546, 15.708], [-2.003, 3.543, 15.709], [-11.033, 0.707, 15.718], [-5.013, 0.707, 15.718], [-11.033, 3.544, 15.721], [-5.013, 3.544, 15.721], [-6.523, 2.13, 16.317], [-0.502, 4.959, 16.317], [-9.523, 2.13, 16.318], [-3.503, 4.959, 16.318], [-0.5, 2.122, 16.327], [-6.52, 4.967, 16.327], [-9.526, 4.968, 16.327], [-3.506, 2.122, 16.327], [-2.001, 0.705, 17.969], [-11.031, 0.707, 17.971], [-8.021, 0.708, 17.969], [-5.011, 0.707, 17.971], [-2.001, 3.544, 17.97], [-11.031, 3.545, 17.972], [-8.021, 3.546, 17.969], [-5.011, 3.544, 17.972], [-0.498, 4.962, 18.565], [-9.528, 4.963, 18.567], [-6.518, 4.963, 18.567], [-3.508, 4.962, 18.565], [-0.498, 2.124, 18.567], [-9.528, 2.126, 18.565], [-6.518, 2.125, 18.565], [-3.508, 2.124, 18.567], [-0.498, 0.705, 19.598], [-9.528, 0.707, 19.598], [-6.519, 0.706, 19.598], [-3.508, 0.705, 19.598], [-0.498, 3.544, 19.598], [-9.528, 3.544, 19.598], [-6.518, 3.544, 19.598], [-3.508, 3.543, 19.598], [-11.033, 4.963, 20.198], [-8.023, 4.963, 20.197], [-5.013, 4.963, 20.198], [-2.003, 4.962, 20.197], [-11.033, 2.125, 20.198], [-8.023, 2.125, 20.197], [-5.013, 2.125, 20.198], [-2.003, 2.124, 20.197], [-0.496, 0.706, 21.843], [-9.526, 0.706, 21.843], [-6.516, 0.705, 21.844], [-3.506, 0.706, 21.843], [-0.496, 3.544, 21.843], [-9.526, 3.544, 21.843], [-6.516, 3.543, 21.843], [-3.506, 3.543, 21.843], [-11.033, 4.962, 22.44], [-8.023, 4.961, 22.44], [-5.013, 4.961, 22.44], [-2.003, 4.962, 22.439], [-11.033, 2.124, 22.44], [-8.023, 2.123, 22.44], [-5.013, 2.123, 22.44], [-2.003, 2.124, 22.44], [-11.033, 0.706, 23.471], [-8.023, 0.704, 23.473], [-5.013, 0.704, 23.473], [-2.003, 0.705, 23.47], [-11.033, 3.543, 23.473], [-8.023, 3.542, 23.471], [-5.014, 3.542, 23.471], [-2.003, 3.543, 23.473], [-9.527, 4.962, 24.07], [-6.518, 4.961, 24.072], [-3.508, 4.962, 24.069], [-0.497, 4.963, 24.071], [-9.527, 2.124, 24.07], [-6.517, 2.122, 24.072], [-3.508, 2.124, 24.07], [-0.498, 2.126, 24.072]]}, "structure_relaxed_in_r2scan": {"lattice_angstrom": [[0.0, 5.676, 0.0], [-12.04, 0.0, 0.0], [3.503, 1.416, 42.028]], "species": ["Cr", "Cr", "Cr", "Cr", "Cr", "Cr", "Cr", "Cr", "B", "B", "B", "B", "B", "B", "B", "B", "B", "B", "B", "B", "B", "B", "B", "B", "Cr", "Cr", "Cr", "Cr", "Cr", "Cr", "Cr", "Cr", "Ge", "Ge", "Ge", "Ge", "Ge", "Ge", "Ge", "Ge", "Ge", "Ge", "Ge", "Ge", "Ge", "Ge", "Ge", "Ge", "Ge", "Ge", "Ge", "Ge", "Ge", "Ge", "Ge", "Ge", "Ge", "Ge", "Ge", "Ge", "Ge", "Ge", "Ge", "Ge", "Ge", "Ge", "Ge", "Ge", "Ge", "Ge", "Ge", "Ge", "Ge", "Ge", "Ge", "Ge", "Ge", "Ge", "Ge", "Ge", "Ge", "Ge", "Ge", "Ge", "Ge", "Ge", "Ge", "Ge", "Ge", "Ge", "Ge", "Ge", "Ge", "Ge", "Ge", "Ge", "Ge", "Ge", "Ge", "Ge", "Ge", "Ge", "Ge", "Ge", "Ge", "Ge", "Ge", "Ge", "Ge", "Ge", "Ge", "Ge", "Ge", "Ge", "Cr", "Cr", "Cr", "Cr", "Cr", "Cr", "Cr", "Cr", "B", "B", "B", "B", "B", "B", "B", "B", "B", "B", "B", "B", "B", "B", "B", "B", "Cr", "Cr", "Cr", "Cr", "Cr", "Cr", "Cr", "Cr", "Cr", "Cr", "Cr", "Cr", "Cr", "Cr", "Cr", "Cr", "B", "B", "B", "B", "B", "B", "B", "B", "B", "B", "B", "B", "B", "B", "B", "B", "Cr", "Cr", "Cr", "Cr", "Cr", "Cr", "Cr", "Cr", "Cr", "Cr", "Cr", "Cr", "Cr", "Cr", "Cr", "Cr", "B", "B", "B", "B", "B", "B", "B", "B", "B", "B", "B", "B", "B", "B", "B", "B", "Cr", "Cr", "Cr", "Cr", "Cr", "Cr", "Cr", "Cr"], "cartesian_positions_angstrom": [[-11.53, 2.125, -16.308], [-2.492, 4.969, -16.308], [-5.51, 4.97, -16.308], [-8.512, 2.125, -16.307], [-11.518, 4.961, -16.293], [-5.498, 2.134, -16.293], [-8.523, 4.96, -16.293], [-2.503, 2.134, -16.293], [-0.991, 3.548, -15.684], [-7.011, 3.548, -15.684], [-7.011, 0.71, -15.686], [-0.991, 0.71, -15.686], [-10.021, 3.542, -15.674], [-4.001, 3.553, -15.674], [-10.021, 0.701, -15.676], [-4.001, 0.719, -15.676], [-10.021, 2.119, -14.711], [-4.001, 4.976, -14.711], [-0.985, 4.967, -14.703], [-7.004, 2.128, -14.704], [-7.017, 4.967, -14.704], [-0.997, 2.128, -14.703], [-10.021, 4.959, -14.67], [-4.001, 2.137, -14.671], [-5.512, 0.703, -14.046], [-11.531, 0.717, -14.046], [-2.49, 0.702, -14.045], [-8.51, 0.717, -14.045], [-11.53, 3.52, -14.033], [-8.511, 3.52, -14.032], [-5.511, 3.575, -14.034], [-2.491, 3.575, -14.033], [-4.002, 4.969, -12.415], [-10.021, 2.127, -12.414], [-0.881, 4.946, -12.399], [-6.9, 2.148, -12.399], [-7.122, 4.947, -12.398], [-1.102, 2.148, -12.398], [-4.0, 2.21, -12.327], [-10.02, 4.886, -12.328], [-4.008, 0.114, -10.036], [-10.028, 1.306, -10.036], [-7.953, 5.598, -10.012], [-1.933, 1.497, -10.012], [-0.066, 5.599, -10.011], [-6.086, 1.496, -10.01], [-10.032, 2.803, -8.061], [-4.012, 4.292, -8.061], [-6.009, 2.881, -8.006], [-2.015, 2.881, -8.006], [-12.029, 4.215, -8.007], [-8.035, 4.215, -8.007], [-2.007, 1.419, -6.02], [-10.033, 1.419, -6.02], [-6.02, 1.419, -6.02], [0.0, 0.0, -6.02], [-8.027, 0.0, -6.02], [-4.013, 0.0, -6.02], [0.0, 4.257, -4.013], [-8.027, 4.257, -4.013], [-4.013, 4.257, -4.013], [-10.033, 2.838, -4.013], [-6.02, 2.838, -4.013], [-2.007, 2.838, -4.013], [-10.033, 1.419, -2.007], [-6.02, 1.419, -2.007], [-2.007, 1.419, -2.007], [-8.027, 0.0, -2.007], [-4.013, 0.0, -2.007], [0.0, 0.0, -2.007], [-8.027, 4.257, 0.0], [-4.013, 4.257, 0.0], [0.0, 4.257, 0.0], [-6.02, 2.838, 0.0], [-2.007, 2.838, 0.0], [-10.033, 2.838, 0.0], [-6.02, 1.419, 2.007], [-2.007, 1.419, 2.007], [-10.033, 1.419, 2.007], [-4.013, 0.0, 2.007], [0.0, 0.0, 2.007], [-8.027, 0.0, 2.007], [-4.013, 4.257, 4.013], [0.0, 4.257, 4.013], [-8.027, 4.257, 4.013], [-2.007, 2.838, 4.013], [-10.033, 2.838, 4.013], [-6.02, 2.838, 4.013], [-2.007, 1.419, 6.02], [-10.033, 1.419, 6.02], [-6.02, 1.419, 6.02], [0.0, 0.0, 6.02], [-8.027, 0.0, 6.02], [-4.013, 0.0, 6.02], [-4.004, 4.214, 8.007], [-0.01, 4.214, 8.007], [-6.03, 2.878, 8.008], [-10.025, 2.878, 8.008], [-8.027, 4.29, 8.06], [-2.007, 2.803, 8.061], [-4.081, 5.597, 10.012], [-11.971, 5.598, 10.013], [-10.101, 1.492, 10.012], [-5.951, 1.492, 10.013], [-8.025, 0.108, 10.037], [-2.006, 1.307, 10.037], [-2.002, 4.878, 12.33], [-8.023, 2.211, 12.33], [-11.143, 4.945, 12.401], [-5.124, 2.145, 12.401], [-10.923, 2.145, 12.401], [-4.902, 4.943, 12.4], [-8.022, 4.968, 12.417], [-2.002, 2.121, 12.418], [-6.512, 3.572, 14.036], [-0.492, 3.518, 14.036], [-9.533, 3.572, 14.036], [-3.512, 3.518, 14.036], [-0.491, 0.715, 14.048], [-6.511, 0.699, 14.048], [-3.514, 0.714, 14.048], [-9.534, 0.699, 14.049], [-8.023, 2.134, 14.674], [-2.003, 4.956, 14.674], [-11.039, 4.964, 14.707], [-11.026, 2.125, 14.706], [-5.019, 2.125, 14.707], [-5.006, 4.964, 14.706], [-8.023, 4.973, 14.714], [-2.003, 2.116, 14.714], [-2.003, 0.698, 15.678], [-8.023, 0.716, 15.678], [-8.023, 3.55, 15.677], [-2.003, 3.54, 15.677], [-11.032, 0.707, 15.689], [-5.012, 0.707, 15.689], [-11.032, 3.545, 15.688], [-5.012, 3.545, 15.688], [-6.525, 2.132, 16.296], [-0.505, 4.958, 16.296], [-9.52, 2.131, 16.296], [-3.501, 4.958, 16.295], [-0.494, 2.123, 16.311], [-6.514, 4.966, 16.311], [-9.532, 4.967, 16.311], [-3.512, 2.123, 16.311], [-2.003, 0.707, 17.944], [-11.033, 0.707, 17.945], [-8.022, 0.706, 17.944], [-5.013, 0.706, 17.945], [-2.003, 3.544, 17.942], [-11.033, 3.545, 17.944], [-8.023, 3.545, 17.942], [-5.013, 3.544, 17.944], [-0.496, 4.963, 18.561], [-9.527, 4.964, 18.567], [-6.518, 4.964, 18.567], [-3.509, 4.963, 18.561], [-0.498, 2.126, 18.567], [-9.529, 2.126, 18.561], [-6.516, 2.125, 18.562], [-3.507, 2.125, 18.567], [-0.498, 0.706, 19.593], [-9.527, 0.708, 19.593], [-6.517, 0.708, 19.594], [-3.508, 0.706, 19.593], [-0.498, 3.545, 19.594], [-9.527, 3.544, 19.593], [-6.518, 3.544, 19.592], [-3.507, 3.545, 19.593], [-11.033, 4.964, 20.186], [-8.023, 4.963, 20.186], [-5.012, 4.963, 20.186], [-2.003, 4.964, 20.185], [-11.032, 2.125, 20.186], [-8.023, 2.126, 20.185], [-5.013, 2.126, 20.186], [-2.003, 2.125, 20.186], [-0.497, 0.707, 21.846], [-9.527, 0.706, 21.846], [-6.517, 0.706, 21.847], [-3.508, 0.707, 21.846], [-0.498, 3.544, 21.847], [-9.528, 3.545, 21.846], [-6.517, 3.544, 21.846], [-3.507, 3.544, 21.846], [-11.033, 4.962, 22.44], [-8.022, 4.964, 22.44], [-5.012, 4.964, 22.44], [-2.002, 4.962, 22.439], [-11.032, 2.126, 22.44], [-8.022, 2.124, 22.439], [-5.013, 2.124, 22.44], [-2.002, 2.126, 22.44], [-11.033, 0.707, 23.466], [-8.023, 0.707, 23.471], [-5.011, 0.706, 23.471], [-2.002, 0.706, 23.465], [-11.031, 3.544, 23.471], [-8.022, 3.544, 23.465], [-5.013, 3.544, 23.466], [-2.003, 3.544, 23.471], [-9.528, 4.963, 24.087], [-6.518, 4.962, 24.089], [-3.508, 4.963, 24.087], [-0.498, 4.964, 24.09], [-9.527, 2.126, 24.087], [-6.518, 2.125, 24.087], [-3.508, 2.125, 24.086], [-0.498, 2.125, 24.087]]}}, {"contact_face": "(010)", "contact_strains_percent": [3.8, -2.3], "area_angstrom2": 68.3, "formula": "B64Cr64Ge77", "electron_barrier_eV": 0.43, "hole_barrier_eV": 0.22, "interface_energy_J_per_m2": 2.03, "depth_of_the_deepest_atom_whose_bonding_differs_from_the_bulks_angstrom": 6.0, "k_mesh": [6, 2, 1], "largest_force_eV_per_angstrom": 0.029, "relaxation_settled": true, "thickest_mixed_layer_angstrom": 0.0, "contact_atoms": 128, "contact_atoms_over_3.6_angstrom_from_the_semiconductors": 82, "structure_from_the_learned_potential": {"lattice_angstrom": [[0.0, 5.676, 0.0], [-12.04, 0.0, 0.0], [-0.489, -1.42, 40.349]], "species": ["Cr", "Cr", "Cr", "Cr", "Cr", "Cr", "Cr", "Cr", "B", "B", "B", "B", "B", "B", "B", "B", "B", "B", "B", "B", "B", "B", "B", "B", "Cr", "Cr", "Cr", "Cr", "Cr", "Cr", "Cr", "Cr", "Ge", "Ge", "Ge", "Ge", "Ge", "Ge", "Ge", "Ge", "Ge", "Ge", "Ge", "Ge", "Ge", "Ge", "Ge", "Ge", "Ge", "Ge", "Ge", "Ge", "Ge", "Ge", "Ge", "Ge", "Ge", "Ge", "Ge", "Ge", "Ge", "Ge", "Ge", "Ge", "Ge", "Ge", "Ge", "Ge", "Ge", "Ge", "Ge", "Ge", "Ge", "Ge", "Ge", "Ge", "Ge", "Ge", "Ge", "Ge", "Ge", "Ge", "Ge", "Ge", "Ge", "Ge", "Ge", "Ge", "Ge", "Ge", "Ge", "Ge", "Ge", "Ge", "Ge", "Ge", "Ge", "Ge", "Ge", "Ge", "Ge", "Ge", "Ge", "Ge", "Ge", "Ge", "Ge", "Ge", "Ge", "Cr", "Cr", "Cr", "Cr", "Cr", "Cr", "Cr", "Cr", "B", "B", "B", "B", "B", "B", "B", "B", "B", "B", "B", "B", "B", "B", "B", "B", "Cr", "Cr", "Cr", "Cr", "Cr", "Cr", "Cr", "Cr", "Cr", "Cr", "Cr", "Cr", "Cr", "Cr", "Cr", "Cr", "B", "B", "B", "B", "B", "B", "B", "B", "B", "B", "B", "B", "B", "B", "B", "B", "Cr", "Cr", "Cr", "Cr", "Cr", "Cr", "Cr", "Cr", "Cr", "Cr", "Cr", "Cr", "Cr", "Cr", "Cr", "Cr", "B", "B", "B", "B", "B", "B", "B", "B", "B", "B", "B", "B", "B", "B", "B", "B", "Cr", "Cr", "Cr", "Cr", "Cr", "Cr", "Cr", "Cr"], "cartesian_positions_angstrom": [[-8.036, 3.548, -14.638], [-8.035, 0.706, -14.641], [-5.01, 3.551, -14.627], [-11.058, 3.55, -14.626], [-5.011, 0.712, -14.626], [-11.058, 0.712, -14.626], [-2.015, 3.556, -14.614], [-2.015, 0.712, -14.616], [-6.519, 2.128, -13.994], [-6.523, 4.967, -13.992], [-9.552, 2.128, -13.993], [-9.549, 4.967, -13.991], [-0.515, 2.135, -13.97], [-3.516, 2.135, -13.97], [-0.518, 4.971, -13.961], [-3.513, 4.971, -13.961], [-8.036, 2.121, -13.076], [-8.036, 4.963, -13.048], [-2.016, 2.139, -13.018], [-5.021, 2.132, -13.015], [-11.051, 2.132, -13.014], [-5.018, 4.968, -13.017], [-11.054, 4.967, -13.017], [-2.016, 4.973, -12.977], [-6.515, 3.551, -12.353], [-9.556, 3.551, -12.351], [-0.506, 3.55, -12.317], [-3.525, 3.549, -12.318], [-6.524, 0.7, -12.354], [-0.511, 0.722, -12.324], [-3.519, 0.722, -12.324], [-9.546, 0.7, -12.354], [-8.03, 2.177, -10.903], [-8.032, 4.945, -10.729], [-4.924, 4.991, -10.674], [-2.009, 2.144, -10.672], [-11.145, 4.99, -10.672], [-10.997, 2.122, -10.677], [-5.067, 2.125, -10.678], [-2.014, 5.013, -10.611], [-8.029, 1.397, -8.65], [-4.008, 4.395, -8.19], [-0.003, 4.386, -8.188], [-8.028, 4.293, -8.129], [-2.01, 2.853, -8.158], [-10.118, 2.754, -8.108], [-5.935, 2.757, -8.108], [-2.007, 1.419, -6.02], [-10.033, 1.419, -6.02], [-6.02, 1.419, -6.02], [0.0, 0.0, -6.02], [-8.027, 0.0, -6.02], [-4.013, 0.0, -6.02], [0.0, 4.257, -4.013], [-8.027, 4.257, -4.013], [-4.013, 4.257, -4.013], [-10.033, 2.838, -4.013], [-6.02, 2.838, -4.013], [-2.007, 2.838, -4.013], [-10.033, 1.419, -2.007], [-6.02, 1.419, -2.007], [-2.007, 1.419, -2.007], [-8.027, 0.0, -2.007], [-4.013, 0.0, -2.007], [0.0, 0.0, -2.007], [-8.027, 4.257, 0.0], [-4.013, 4.257, 0.0], [0.0, 4.257, 0.0], [-6.02, 2.838, 0.0], [-2.007, 2.838, 0.0], [-10.033, 2.838, 0.0], [-6.02, 1.419, 2.007], [-2.007, 1.419, 2.007], [-10.033, 1.419, 2.007], [-4.013, 0.0, 2.007], [0.0, 0.0, 2.007], [-8.027, 0.0, 2.007], [-4.013, 4.257, 4.013], [0.0, 4.257, 4.013], [-8.027, 4.257, 4.013], [-2.007, 2.838, 4.013], [-10.033, 2.838, 4.013], [-6.02, 2.838, 4.013], [-2.007, 1.419, 6.02], [-10.033, 1.419, 6.02], [-6.02, 1.419, 6.02], [0.0, 0.0, 6.02], [-8.027, 0.0, 6.02], [-4.013, 0.0, 6.02], [0.01, 4.21, 8.005], [-8.044, 4.211, 8.004], [-6.01, 2.884, 8.003], [-2.024, 2.882, 8.002], [-4.016, 4.313, 8.073], [-10.036, 2.778, 8.074], [-6.103, 1.514, 10.021], [-7.951, 5.572, 10.028], [-0.088, 5.575, 10.027], [-1.934, 1.522, 10.026], [-4.016, 0.134, 10.069], [-10.038, 1.278, 10.067], [-10.028, 4.911, 12.383], [-4.005, 2.174, 12.385], [-6.922, 2.146, 12.426], [-7.11, 4.944, 12.426], [-1.086, 2.143, 12.425], [-0.903, 4.939, 12.428], [-4.008, 4.954, 12.444], [-10.024, 2.135, 12.443], [-2.491, 3.564, 14.055], [-5.53, 3.564, 14.057], [-8.511, 3.53, 14.056], [-11.55, 3.529, 14.058], [-8.518, 0.711, 14.061], [-2.498, 0.708, 14.061], [-11.543, 0.711, 14.061], [-5.524, 0.707, 14.062], [-4.012, 2.135, 14.712], [-10.031, 4.957, 14.712], [-7.017, 2.123, 14.752], [-7.026, 4.97, 14.752], [-0.997, 4.97, 14.752], [-1.006, 2.123, 14.752], [-4.011, 4.976, 14.757], [-10.031, 2.116, 14.758], [-2.51, 2.133, 15.694], [-8.53, 4.963, 15.694], [-5.513, 2.133, 15.695], [-11.533, 4.963, 15.695], [-8.526, 2.124, 15.705], [-2.506, 4.972, 15.704], [-5.518, 4.972, 15.705], [-11.538, 2.124, 15.705], [-4.01, 3.55, 16.343], [-10.03, 3.546, 16.343], [-4.011, 0.719, 16.344], [-10.03, 0.702, 16.344], [-7.021, 3.548, 16.349], [-1.001, 3.548, 16.349], [-7.021, 0.71, 16.35], [-1.001, 0.71, 16.35], [-2.506, 4.967, 17.958], [-2.506, 2.129, 17.956], [-5.514, 4.967, 17.958], [-5.514, 2.129, 17.956], [-8.526, 4.965, 17.956], [-8.526, 2.127, 17.958], [-11.535, 4.965, 17.956], [-11.535, 2.127, 17.958], [-4.011, 3.548, 18.584], [-4.011, 0.71, 18.585], [-7.021, 3.547, 18.586], [-7.021, 0.709, 18.586], [-10.031, 3.546, 18.584], [-10.031, 0.708, 18.584], [-1.001, 3.547, 18.586], [-1.001, 0.709, 18.586], [-2.506, 3.548, 19.598], [-2.506, 0.711, 19.598], [-5.515, 3.548, 19.598], [-5.516, 0.71, 19.598], [-8.526, 3.547, 19.598], [-8.526, 0.709, 19.598], [-11.536, 3.547, 19.598], [-11.536, 0.709, 19.598], [-4.01, 2.13, 20.225], [-4.009, 4.968, 20.226], [-7.019, 2.129, 20.225], [-7.02, 4.967, 20.225], [-10.031, 2.128, 20.225], [-10.031, 4.966, 20.224], [-1.001, 2.129, 20.226], [-1.001, 4.967, 20.226], [-2.505, 3.549, 21.846], [-2.505, 0.711, 21.845], [-5.511, 3.548, 21.844], [-5.511, 0.71, 21.843], [-8.525, 3.548, 21.842], [-8.525, 0.71, 21.842], [-11.538, 3.548, 21.844], [-11.538, 0.71, 21.844], [-4.008, 2.13, 22.472], [-4.009, 4.967, 22.472], [-7.018, 2.129, 22.468], [-7.018, 4.966, 22.468], [-10.032, 2.129, 22.468], [-10.032, 4.966, 22.468], [-1.002, 2.13, 22.472], [-1.002, 4.967, 22.472], [-2.506, 2.13, 23.487], [-2.506, 4.968, 23.486], [-5.512, 2.13, 23.482], [-5.512, 4.968, 23.482], [-8.526, 2.129, 23.479], [-8.526, 4.967, 23.478], [-11.538, 2.129, 23.482], [-11.538, 4.968, 23.482], [-4.006, 0.712, 24.117], [-4.007, 3.55, 24.118], [-7.015, 0.71, 24.108], [-7.015, 3.548, 24.108], [-10.034, 0.71, 24.108], [-10.034, 3.548, 24.108], [-1.003, 0.712, 24.117], [-1.002, 3.55, 24.118]]}, "structure_relaxed_in_r2scan": {"lattice_angstrom": [[0.0, 5.676, 0.0], [-12.04, 0.0, 0.0], [-0.49, -1.432, 40.261]], "species": ["Cr", "Cr", "Cr", "Cr", "Cr", "Cr", "Cr", "Cr", "B", "B", "B", "B", "B", "B", "B", "B", "B", "B", "B", "B", "B", "B", "B", "B", "Cr", "Cr", "Cr", "Cr", "Cr", "Cr", "Cr", "Cr", "Ge", "Ge", "Ge", "Ge", "Ge", "Ge", "Ge", "Ge", "Ge", "Ge", "Ge", "Ge", "Ge", "Ge", "Ge", "Ge", "Ge", "Ge", "Ge", "Ge", "Ge", "Ge", "Ge", "Ge", "Ge", "Ge", "Ge", "Ge", "Ge", "Ge", "Ge", "Ge", "Ge", "Ge", "Ge", "Ge", "Ge", "Ge", "Ge", "Ge", "Ge", "Ge", "Ge", "Ge", "Ge", "Ge", "Ge", "Ge", "Ge", "Ge", "Ge", "Ge", "Ge", "Ge", "Ge", "Ge", "Ge", "Ge", "Ge", "Ge", "Ge", "Ge", "Ge", "Ge", "Ge", "Ge", "Ge", "Ge", "Ge", "Ge", "Ge", "Ge", "Ge", "Ge", "Ge", "Ge", "Ge", "Cr", "Cr", "Cr", "Cr", "Cr", "Cr", "Cr", "Cr", "B", "B", "B", "B", "B", "B", "B", "B", "B", "B", "B", "B", "B", "B", "B", "B", "Cr", "Cr", "Cr", "Cr", "Cr", "Cr", "Cr", "Cr", "Cr", "Cr", "Cr", "Cr", "Cr", "Cr", "Cr", "Cr", "B", "B", "B", "B", "B", "B", "B", "B", "B", "B", "B", "B", "B", "B", "B", "B", "Cr", "Cr", "Cr", "Cr", "Cr", "Cr", "Cr", "Cr", "Cr", "Cr", "Cr", "Cr", "Cr", "Cr", "Cr", "Cr", "B", "B", "B", "B", "B", "B", "B", "B", "B", "B", "B", "B", "B", "B", "B", "B", "Cr", "Cr", "Cr", "Cr", "Cr", "Cr", "Cr", "Cr"], "cartesian_positions_angstrom": [[-8.033, 3.549, -14.591], [-8.033, 0.713, -14.59], [-5.014, 3.558, -14.578], [-11.053, 3.557, -14.578], [-5.012, 0.722, -14.576], [-11.056, 0.721, -14.576], [-2.013, 3.568, -14.571], [-2.013, 0.726, -14.567], [-6.519, 2.129, -13.921], [-6.518, 4.972, -13.933], [-9.548, 2.129, -13.921], [-9.548, 4.972, -13.934], [-0.51, 2.153, -13.909], [-3.516, 2.153, -13.91], [-0.519, 4.984, -13.898], [-3.508, 4.985, -13.898], [-8.034, 2.118, -13.003], [-8.034, 4.964, -13.002], [-2.014, 2.159, -12.96], [-5.018, 2.14, -12.951], [-11.049, 2.14, -12.951], [-5.014, 4.976, -12.96], [-11.053, 4.976, -12.96], [-2.014, 4.988, -12.925], [-6.529, 3.551, -12.303], [-9.538, 3.55, -12.304], [-0.507, 3.572, -12.274], [-3.52, 3.573, -12.274], [-6.52, 0.689, -12.284], [-0.522, 0.746, -12.27], [-3.505, 0.746, -12.269], [-9.547, 0.689, -12.284], [-8.033, 2.142, -10.823], [-8.033, 4.921, -10.718], [-4.926, 5.02, -10.606], [-2.012, 2.179, -10.621], [-11.142, 5.018, -10.608], [-11.007, 2.139, -10.598], [-5.059, 2.14, -10.601], [-2.014, 5.109, -10.525], [-8.028, 1.536, -8.521], [-3.963, 4.437, -8.186], [-0.049, 4.436, -8.185], [-8.026, 4.344, -8.171], [-2.007, 2.835, -8.125], [-10.18, 2.818, -8.061], [-5.873, 2.817, -8.063], [-2.007, 1.419, -6.02], [-10.033, 1.419, -6.02], [-6.02, 1.419, -6.02], [0.0, 0.0, -6.02], [-8.027, 0.0, -6.02], [-4.013, 0.0, -6.02], [0.0, 4.257, -4.013], [-8.027, 4.257, -4.013], [-4.013, 4.257, -4.013], [-10.033, 2.838, -4.013], [-6.02, 2.838, -4.013], [-2.007, 2.838, -4.013], [-10.033, 1.419, -2.007], [-6.02, 1.419, -2.007], [-2.007, 1.419, -2.007], [-8.027, 0.0, -2.007], [-4.013, 0.0, -2.007], [0.0, 0.0, -2.007], [-8.027, 4.257, 0.0], [-4.013, 4.257, 0.0], [0.0, 4.257, 0.0], [-6.02, 2.838, 0.0], [-2.007, 2.838, 0.0], [-10.033, 2.838, 0.0], [-6.02, 1.419, 2.007], [-2.007, 1.419, 2.007], [-10.033, 1.419, 2.007], [-4.013, 0.0, 2.007], [0.0, 0.0, 2.007], [-8.027, 0.0, 2.007], [-4.013, 4.257, 4.013], [0.0, 4.257, 4.013], [-8.027, 4.257, 4.013], [-2.007, 2.838, 4.013], [-10.033, 2.838, 4.013], [-6.02, 2.838, 4.013], [-2.007, 1.419, 6.02], [-10.033, 1.419, 6.02], [-6.02, 1.419, 6.02], [0.0, 0.0, 6.02], [-8.027, 0.0, 6.02], [-4.013, 0.0, 6.02], [0.01, 4.216, 7.999], [-8.034, 4.217, 7.999], [-6.01, 2.878, 7.999], [-2.014, 2.878, 7.999], [-4.012, 4.282, 8.046], [-10.032, 2.812, 8.046], [-6.078, 1.49, 9.996], [-7.964, 5.605, 9.997], [-0.059, 5.604, 9.996], [-1.944, 1.49, 9.996], [-4.011, 0.089, 10.017], [-10.031, 1.328, 10.017], [-10.028, 4.869, 12.297], [-4.008, 2.224, 12.297], [-6.89, 2.143, 12.373], [-7.146, 4.95, 12.373], [-1.127, 2.143, 12.373], [-0.87, 4.949, 12.373], [-4.009, 4.968, 12.397], [-10.029, 2.123, 12.397], [-2.496, 3.573, 13.993], [-5.52, 3.573, 13.994], [-8.516, 3.518, 13.993], [-11.542, 3.518, 13.994], [-8.513, 0.712, 14.01], [-2.492, 0.704, 14.01], [-11.544, 0.711, 14.01], [-5.525, 0.704, 14.01], [-4.008, 2.133, 14.66], [-10.028, 4.958, 14.66], [-7.016, 2.125, 14.693], [-7.021, 4.966, 14.693], [-0.996, 4.966, 14.692], [-1.001, 2.124, 14.692], [-4.008, 4.978, 14.696], [-10.028, 2.114, 14.696], [-2.508, 2.13, 15.628], [-8.528, 4.96, 15.628], [-5.508, 2.13, 15.627], [-11.529, 4.96, 15.628], [-8.52, 2.119, 15.648], [-2.5, 4.972, 15.648], [-5.517, 4.972, 15.647], [-11.537, 2.119, 15.647], [-4.008, 3.547, 16.291], [-10.028, 3.544, 16.291], [-4.008, 0.715, 16.297], [-10.029, 0.7, 16.297], [-7.019, 3.545, 16.3], [-0.998, 3.546, 16.3], [-7.018, 0.708, 16.305], [-0.999, 0.708, 16.305], [-2.505, 4.965, 17.905], [-2.499, 2.128, 17.9], [-5.512, 4.965, 17.904], [-5.517, 2.127, 17.898], [-8.519, 4.964, 17.899], [-8.524, 2.125, 17.905], [-11.538, 4.963, 17.898], [-11.532, 2.126, 17.904], [-4.008, 3.545, 18.549], [-4.008, 0.709, 18.549], [-7.018, 3.546, 18.55], [-7.018, 0.708, 18.552], [-10.028, 3.546, 18.548], [-10.028, 0.706, 18.549], [-0.999, 3.545, 18.551], [-0.999, 0.707, 18.552], [-2.504, 3.546, 19.551], [-2.504, 0.708, 19.552], [-5.512, 3.546, 19.549], [-5.512, 0.708, 19.55], [-8.524, 3.545, 19.549], [-8.524, 0.707, 19.551], [-11.533, 3.545, 19.549], [-11.533, 0.707, 19.55], [-4.01, 2.127, 20.174], [-4.01, 4.964, 20.177], [-7.016, 2.127, 20.176], [-7.017, 4.964, 20.176], [-10.03, 2.127, 20.176], [-10.03, 4.963, 20.173], [-0.997, 2.126, 20.177], [-0.997, 4.964, 20.177], [-2.502, 3.546, 21.81], [-2.502, 0.707, 21.808], [-5.512, 3.546, 21.806], [-5.512, 0.707, 21.806], [-8.521, 3.545, 21.804], [-8.521, 0.707, 21.806], [-11.538, 3.546, 21.806], [-11.538, 0.708, 21.806], [-4.007, 2.127, 22.434], [-4.006, 4.964, 22.435], [-7.017, 2.126, 22.431], [-7.017, 4.964, 22.432], [-10.029, 2.126, 22.43], [-10.029, 4.963, 22.43], [-1.0, 2.127, 22.435], [-1.0, 4.965, 22.436], [-2.504, 2.129, 23.436], [-2.503, 4.964, 23.438], [-5.511, 2.126, 23.431], [-5.511, 4.964, 23.432], [-8.523, 2.124, 23.43], [-8.524, 4.964, 23.43], [-11.535, 2.127, 23.432], [-11.535, 4.964, 23.432], [-4.005, 0.709, 24.082], [-4.009, 3.546, 24.087], [-7.011, 0.706, 24.078], [-7.015, 3.544, 24.074], [-10.035, 0.706, 24.077], [-10.031, 3.544, 24.073], [-1.002, 0.708, 24.084], [-0.997, 3.546, 24.088]]}}], "notes_on_the_results": {"notes": ["at electron barriers under 0.28 eV the Fermi level is inside r²SCAN's own conduction band, whose electrons may hold the barrier up"]}, "run_times": ["structure search with the learned potential PET-MAD, 8 runs (124 to 260 atoms): 515 to 1,174 s each on 16 vCPUs (AMD EPYC, Intel Xeon).", "r²SCAN relaxation in our DFT code, 2 runs (205 to 210 atoms): 292 to 915 s each on 16 vCPUs (AMD EPYC, Intel Xeon).", "r²SCAN single point in our DFT code (210 atoms): 272 s on 60 vCPUs (AMD EPYC).", "r²SCAN single point in our DFT code (205 atoms): 154 s on 60 vCPUs (Intel Xeon)."]}